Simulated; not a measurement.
{"material": "an amorphous solid of 57.5% SiO₂, 18.3% CaO, 9.9% MgO, 11.0% Na₂O, 3.3% Li₂O by moles", "nominal_atomic_percent": {"Ca": 6.72, "Li": 2.4, "Mg": 3.66, "Na": 8.09, "O": 57.96, "Si": 21.17}, "how_its_cells_were_made": "The learned potential PET-MAD-S 1.6 cooled 6 melts of about 100 atoms (starting temperature 3900 to 4200 K) at 110 to 120 K/ps, with its pressure corrected to DFT's, to 45% of their starting temperature, and then to 300 K in a few ps. VASP, in r²SCAN+rVV10 without spin, then relaxed each glass's atoms and volume at 0 K. Springs kept the hot anions from pairing. So fast a quench leaves more disorder than a real glass has, and the composition may really crystallise or unmix.", "cell": "Number 6 of 6. One cell's values scatter about the glass's.", "atoms_in_the_cell": {"Ca": 7, "Li": 2, "Mg": 4, "Na": 8, "O": 58, "Si": 21}, "structure": {"method": "A learned potential's quench, last relaxed in r²SCAN+rVV10 by our DFT code.", "cubic_cell_side_angstrom": 11.104, "positions_angstrom": {"Ca": [[8.82, 2.16, 10.69], [5.82, 5.0, 2.0], [10.81, 8.15, 1.1], [8.8, 0.6, 3.76], [0.67, 2.5, 2.26], [6.5, 3.91, 8.1], [10.02, 10.81, 6.8]], "Li": [[9.96, 4.8, 9.38], [10.22, 8.33, 4.33]], "Mg": [[3.45, 2.0, 10.73], [2.23, 8.31, 9.37], [9.68, 7.52, 8.68], [4.09, 4.8, 9.59]], "Na": [[1.8, 5.5, 1.13], [4.93, 7.62, 7.7], [5.33, 7.11, 4.67], [0.64, 3.6, 6.07], [7.95, 9.21, 11.04], [6.52, 10.76, 6.11], [4.11, 2.33, 6.03], [2.61, 7.64, 3.99]], "O": [[1.89, 5.31, 7.12], [10.7, 2.6, 4.27], [9.14, 6.97, 2.44], [1.27, 9.24, 10.79], [9.71, 4.33, 2.57], [5.05, 0.68, 10.57], [8.46, 3.64, 6.85], [9.92, 9.09, 9.89], [9.78, 4.99, 5.12], [2.68, 3.87, 10.82], [0.56, 0.01, 2.33], [7.57, 0.42, 0.28], [2.68, 0.72, 7.49], [7.12, 1.81, 9.05], [0.64, 7.33, 8.62], [6.72, 8.18, 2.68], [7.93, 5.28, 0.94], [1.71, 1.95, 9.52], [4.18, 10.46, 5.94], [8.45, 7.9, 4.68], [2.78, 6.35, 9.45], [4.64, 2.71, 9.18], [3.92, 5.92, 3.0], [8.05, 6.94, 9.9], [10.59, 10.28, 4.66], [2.14, 10.3, 4.32], [9.61, 1.48, 1.81], [10.7, 0.25, 10.92], [9.47, 9.85, 1.73], [9.97, 5.67, 7.74], [6.21, 2.56, 6.24], [6.42, 8.47, 6.31], [0.61, 10.69, 8.63], [4.51, 9.37, 3.6], [1.82, 4.27, 3.04], [8.39, 1.0, 6.01], [4.5, 5.07, 7.6], [8.21, 4.27, 9.71], [8.13, 2.99, 4.33], [0.75, 4.59, 9.22], [6.84, 10.65, 3.79], [0.67, 8.5, 3.15], [3.35, 4.38, 5.24], [0.01, 3.1, 0.09], [4.38, 3.41, 3.07], [0.18, 1.71, 7.27], [9.05, 8.6, 7.1], [7.01, 5.83, 3.63], [3.47, 9.34, 8.32], [5.19, 0.28, 8.02], [3.01, 1.69, 1.52], [5.67, 1.65, 1.79], [4.06, 0.94, 3.88], [10.62, 5.95, 0.62], [3.58, 6.97, 5.93], [7.77, 6.21, 6.55], [5.63, 10.12, 1.4], [5.86, 5.29, 10.48]], "Si": [[10.26, 0.09, 1.39], [9.42, 5.57, 1.59], [7.81, 7.17, 3.38], [4.22, 1.88, 2.53], [6.08, 0.44, 0.75], [9.59, 3.71, 4.08], [5.61, 1.39, 9.15], [7.88, 7.87, 6.27], [7.49, 5.53, 10.43], [3.71, 10.55, 4.4], [7.74, 2.47, 5.88], [1.22, 3.41, 10.24], [3.82, 10.65, 7.52], [3.27, 4.57, 3.59], [1.26, 1.06, 8.21], [0.69, 10.06, 3.6], [9.03, 5.17, 6.58], [0.07, 10.04, 10.05], [3.41, 5.51, 6.48], [1.44, 5.94, 8.57], [6.02, 9.63, 2.91]]}}, "density": {"method": "The volume that VASP's r²SCAN+rVV10 gave after the learned potential's quench.", "known_error": "It was 4% from the measured density (root mean square) in 45 oxide glasses and dense films.", "g_per_cm3": 2.54}, "thermal_conductivity": {"method": "Calculated by the harmonic theory of Allen and Feldman, in r²SCAN+rVV10 without spin, by our plane-wave PAW DFT code. That relaxed the cell's atoms again at its volume, to 0.003 eV/Å, and found its force constants by perturbation theory, at 500 eV and Γ. They were interpolated to 4×4×4 wavevectors, with the long-ranged forces of the Born charges. A mode's diffusivity sums its couplings to the others by the heat flux, and we gave that sum's delta function a Gaussian's standard deviation of 1.3 meV, which is four spacings of the lower half of the modes. The modes have Bose–Einstein statistics, and the structure is frozen at every temperature. Anharmonicity, the long free paths of sound waves, any electrons' heat and a film's interfaces are left out.", "known_error": "It usually reads low, and it failed its check on films. For about 55 bulk oxide glasses at room temperature, it gave a median 0.8 of the measured value, and 0.65 to 1.1 for eight in ten. About a quarter of those were measured as diffusivities, which we multiplied by our own heat capacities. For 19 oxide and nitride films the median was 0.8 too, but that range was 0.5 to 1.6, and it predicted the changes between one laboratory's films no better than assuming none. In–Zn and In–Ga–Zn oxides read 0.45 to 0.75, and no oxide of Hf or Zr could be checked. Other temperatures are nearly unchecked, and the cold values can be much lower still, as Si₃N₄'s was at 100 K.", "cautions": ["Some of these results are doubtful; see the notes after them."], "at_300_k_w_per_m_k": 0.817, "along_x_y_and_z_at_300_k_w_per_m_k": [0.733, 0.759, 0.958], "by_temperature_w_per_m_k": {"100 K": 0.451, "150 K": 0.603, "200 K": 0.701, "250 K": 0.768, "300 K": 0.817, "400 K": 0.882, "500 K": 0.921, "600 K": 0.947}, "notes_on_the_results": {"cautions": ["In this cell, some interpolated modes away from Γ are imaginary, and are left out."]}}, "dielectric_response": {"method": "Perturbation theory in r²SCAN+rVV10 by our DFT code, on a shifted 2×2×2 mesh, with the ions' part from the harmonic modes at Γ. One soft mode can dominate that part in a cell.", "known_error": "These weren't themselves checked against measurements. In 356 oxide cells both constants were a median 2% above those of a method in VASP, whose static constant erred by about 25% against measured oxides. That one was 1.6 to 1.8 times too high for five of nine films with much La or Zr, and only 0.4 to 0.6 of the four highest measured constants, those of Nb₂O₅, SrTa₂O₆, LaLuO₃ and a bismuth borate.", "electronic_dielectric_constant": 2.41, "static_dielectric_constant": 7.11, "mean_born_charges_e": {"Ca": 2.29, "Li": 1.03, "Mg": 1.96, "Na": 1.07, "O": -1.67, "Si": 2.97}}, "run_times": ["r²SCAN+rVV10 relaxation, perturbation theory with a field and Allen–Feldman sums in our DFT code (100 atoms): 641 s on 16 vCPUs (AMD EPYC)."]}